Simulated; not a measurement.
{"formula": "Ba2TiSi2O8", "space_group": "P4bm", "property": "shifts of the vibrations at Γ with pressure", "method": {"name": "harmonic modes at Γ, from force constants by perturbation theory in r²SCAN, in cells with 2% less and more volume, with the shape and atoms relaxed", "program": "The DFT code, with our own scripts for the modes and their slopes", "known_error": "In our tests on 14 insulators without moments, half of 62 measured slopes, all under 10 cm⁻¹ per GPa, were met within 0.4, and nine in ten within 1.1."}, "notes": ["A Grüneisen parameter is −d ln ν/d ln V, and a slope is that times the frequency over the bulk modulus, both at zero pressure and 0 K.", "Under 50 cm⁻¹ neither a Grüneisen parameter nor a slope counts as a value, since a small error in the forces can change them much.", "In our tests, two codes' Grüneisen parameters differed by up to 0.15 for lines above 170 cm⁻¹, and mostly by up to 0.4 for those from 90 to 150, and none under 90 was compared. For a line near 90 cm⁻¹ that pressure softens fast, they were −5.9 and −4.4.", "Polar modes are taken at their transverse frequencies.", "Wavevectors q are in the reciprocal axes of the conventional cell.", "The remaining notes are on the crystal's structure and ground state.", "In a wide-gap oxide of Ti, V, Nb, Ta, Mo or W, the gap in r²SCAN is typically 0 to 15% below the measured edge of absorption, by our tests."], "caution": "Some of these results are doubtful; see the notes after them.", "structure": {"cell": {"a": 8.552, "c": 5.214}, "sites": [["Ba", "4c", 0.1731, 0.6731, 0], ["Ti", "2a", 0, 0, 0.4596], ["Si", "4c", 0.3719, 0.8719, 0.4831], ["O", "2a", 0, 0, 0.7833], ["O", "2b", 0.5, 0, 0.3673], ["O", "4c", 0.3736, 0.8736, 0.7884], ["O", "8d", 0.0772, 0.2073, 0.3518]], "relaxed_in": "r²SCAN", "starting_structure": "a measured one from the Crystallography Open Database"}, "values": {"highest_mode_slope_cm-1_per_GPa": 6.7, "highest_mode_gruneisen_parameter": 0.53, "least_gruneisen_parameter_of_modes_from_50_cm-1": -0.08, "modes": [{"frequency_cm-1": 45, "symmetry": "B1", "allowed_in": "Raman", "gruneisen_parameter": null, "slope_cm-1_per_GPa": null, "kinetic_energy_and_motion": "Ba 99%"}, {"frequency_cm-1": 58, "symmetry": "E", "allowed_in": "Raman and infrared", "gruneisen_parameter": 4.2, "slope_cm-1_per_GPa": 2.9, "kinetic_energy_and_motion": "Ba 61%, O 28%"}, {"frequency_cm-1": 80, "symmetry": "A2", "allowed_in": "neither Raman nor infrared", "gruneisen_parameter": 1.2, "slope_cm-1_per_GPa": 1.1, "kinetic_energy_and_motion": "Ba 91%"}, {"frequency_cm-1": 81, "symmetry": "E", "allowed_in": "Raman and infrared", "gruneisen_parameter": 2.2, "slope_cm-1_per_GPa": 2.2, "kinetic_energy_and_motion": "Ba 89%"}, {"frequency_cm-1": 92, "symmetry": "B2", "allowed_in": "Raman", "gruneisen_parameter": 2.2, "slope_cm-1_per_GPa": 2.5, "kinetic_energy_and_motion": "Ba 99%"}, {"frequency_cm-1": 100, "symmetry": "A1", "allowed_in": "Raman and infrared", "gruneisen_parameter": 1.3, "slope_cm-1_per_GPa": 1.6, "kinetic_energy_and_motion": "Ba 91%"}, {"frequency_cm-1": 112, "symmetry": "A2", "allowed_in": "neither Raman nor infrared", "gruneisen_parameter": 1.1, "slope_cm-1_per_GPa": 1.5, "kinetic_energy_and_motion": "O 72%, Ti 20%"}, {"frequency_cm-1": 117, "symmetry": "E", "allowed_in": "Raman and infrared", "gruneisen_parameter": 2.1, "slope_cm-1_per_GPa": 3.0, "kinetic_energy_and_motion": "O 46%, Ba 33%, Ti 15%"}, {"frequency_cm-1": 119, "symmetry": "E", "allowed_in": "Raman and infrared", "gruneisen_parameter": 0.8, "slope_cm-1_per_GPa": 1.2, "kinetic_energy_and_motion": "Ba 44%, O 39%"}, {"frequency_cm-1": 134, "symmetry": "A1", "allowed_in": "Raman and infrared", "gruneisen_parameter": 2.1, "slope_cm-1_per_GPa": 3.4, "kinetic_energy_and_motion": "Ba 45%, O 32%, Ti 18%"}, {"frequency_cm-1": 145, "symmetry": "B2", "allowed_in": "Raman", "gruneisen_parameter": 1.3, "slope_cm-1_per_GPa": 2.3, "kinetic_energy_and_motion": "O 62%, Si 30%"}, {"frequency_cm-1": 146, "symmetry": "B2", "allowed_in": "Raman", "gruneisen_parameter": 1.9, "slope_cm-1_per_GPa": 3.4, "kinetic_energy_and_motion": "Ba 90%"}, {"frequency_cm-1": 158, "symmetry": "A2", "allowed_in": "neither Raman nor infrared", "gruneisen_parameter": 0.3, "slope_cm-1_per_GPa": 0.5, "kinetic_energy_and_motion": "O 80%"}, {"frequency_cm-1": 162, "symmetry": "E", "allowed_in": "Raman and infrared", "gruneisen_parameter": 1.5, "slope_cm-1_per_GPa": 3.0, "kinetic_energy_and_motion": "O 72%, Si 16%"}, {"frequency_cm-1": 167, "symmetry": "B1", "allowed_in": "Raman", "gruneisen_parameter": 1.4, "slope_cm-1_per_GPa": 2.7, "kinetic_energy_and_motion": "O 84%, Si 16%"}, {"frequency_cm-1": 186, "symmetry": "E", "allowed_in": "Raman and infrared", "gruneisen_parameter": 0.82, "slope_cm-1_per_GPa": 1.9, "kinetic_energy_and_motion": "O 88%"}, {"frequency_cm-1": 197, "symmetry": "E", "allowed_in": "Raman and infrared", "gruneisen_parameter": 0.71, "slope_cm-1_per_GPa": 1.7, "kinetic_energy_and_motion": "O 81%, Si 17%"}, {"frequency_cm-1": 218, "symmetry": "E", "allowed_in": "Raman and infrared", "gruneisen_parameter": 0.93, "slope_cm-1_per_GPa": 2.5, "kinetic_energy_and_motion": "O 84%"}, {"frequency_cm-1": 221, "symmetry": "A1", "allowed_in": "Raman and infrared", "gruneisen_parameter": 1.59, "slope_cm-1_per_GPa": 4.3, "kinetic_energy_and_motion": "O 69%"}, {"frequency_cm-1": 235, "symmetry": "A2", "allowed_in": "neither Raman nor infrared", "gruneisen_parameter": 0.44, "slope_cm-1_per_GPa": 1.2, "kinetic_energy_and_motion": "O 65%, Ti 26%"}, {"frequency_cm-1": 258, "symmetry": "A1", "allowed_in": "Raman and infrared", "gruneisen_parameter": 0.29, "slope_cm-1_per_GPa": 0.9, "kinetic_energy_and_motion": "O 87%"}, {"frequency_cm-1": 267, "symmetry": "E", "allowed_in": "Raman and infrared", "gruneisen_parameter": 0.67, "slope_cm-1_per_GPa": 2.1, "kinetic_energy_and_motion": "O 71%, Si 18%"}, {"frequency_cm-1": 268, "symmetry": "B2", "allowed_in": "Raman", "gruneisen_parameter": 1.43, "slope_cm-1_per_GPa": 4.6, "kinetic_energy_and_motion": "O 87%"}, {"frequency_cm-1": 279, "symmetry": "A1", "allowed_in": "Raman and infrared", "gruneisen_parameter": 0.67, "slope_cm-1_per_GPa": 2.3, "kinetic_energy_and_motion": "O 63%, Ti 27%"}, {"frequency_cm-1": 313, "symmetry": "E", "allowed_in": "Raman and infrared", "gruneisen_parameter": 0.81, "slope_cm-1_per_GPa": 3.1, "kinetic_energy_and_motion": "O 83%"}, {"frequency_cm-1": 338, "symmetry": "E", "allowed_in": "Raman and infrared", "gruneisen_parameter": 0.51, "slope_cm-1_per_GPa": 2.1, "kinetic_energy_and_motion": "O 62%, Ti 37%"}, {"frequency_cm-1": 341, "symmetry": "B1", "allowed_in": "Raman", "gruneisen_parameter": 0.8, "slope_cm-1_per_GPa": 3.3, "kinetic_energy_and_motion": "O 94%"}, {"frequency_cm-1": 366, "symmetry": "B1", "allowed_in": "Raman", "gruneisen_parameter": 0.63, "slope_cm-1_per_GPa": 2.8, "kinetic_energy_and_motion": "O 100%"}, {"frequency_cm-1": 373, "symmetry": "E", "allowed_in": "Raman and infrared", "gruneisen_parameter": 0.87, "slope_cm-1_per_GPa": 3.9, "kinetic_energy_and_motion": "O 58%, Ti 38%"}, {"frequency_cm-1": 382, "symmetry": "E", "allowed_in": "Raman and infrared", "gruneisen_parameter": 0.34, "slope_cm-1_per_GPa": 1.6, "kinetic_energy_and_motion": "O 86%"}, {"frequency_cm-1": 405, "symmetry": "B2", "allowed_in": "Raman", "gruneisen_parameter": 0.49, "slope_cm-1_per_GPa": 2.4, "kinetic_energy_and_motion": "O 89%"}, {"frequency_cm-1": 445, "symmetry": "B2", "allowed_in": "Raman", "gruneisen_parameter": 0.7, "slope_cm-1_per_GPa": 3.8, "kinetic_energy_and_motion": "O 95%"}, {"frequency_cm-1": 450, "symmetry": "A2", "allowed_in": "neither Raman nor infrared", "gruneisen_parameter": 0.25, "slope_cm-1_per_GPa": 1.4, "kinetic_energy_and_motion": "O 87%"}, {"frequency_cm-1": 468, "symmetry": "A1", "allowed_in": "Raman and infrared", "gruneisen_parameter": 0.53, "slope_cm-1_per_GPa": 3.0, "kinetic_energy_and_motion": "O 95%"}, {"frequency_cm-1": 469, "symmetry": "B1", "allowed_in": "Raman", "gruneisen_parameter": 0.4, "slope_cm-1_per_GPa": 2.3, "kinetic_energy_and_motion": "O 63%, Si 37%"}, {"frequency_cm-1": 472, "symmetry": "E", "allowed_in": "Raman and infrared", "gruneisen_parameter": 0.16, "slope_cm-1_per_GPa": 0.9, "kinetic_energy_and_motion": "O 61%, Si 35%"}, {"frequency_cm-1": 490, "symmetry": "A2", "allowed_in": "neither Raman nor infrared", "gruneisen_parameter": 0.72, "slope_cm-1_per_GPa": 4.3, "kinetic_energy_and_motion": "O 51%, Si 42%"}, {"frequency_cm-1": 538, "symmetry": "E", "allowed_in": "Raman and infrared", "gruneisen_parameter": 0.59, "slope_cm-1_per_GPa": 3.9, "kinetic_energy_and_motion": "O 60%, Si 25%, Ti 16%"}, {"frequency_cm-1": 569, "symmetry": "B2", "allowed_in": "Raman", "gruneisen_parameter": 0.39, "slope_cm-1_per_GPa": 2.6, "kinetic_energy_and_motion": "O 80%, Si 19%"}, {"frequency_cm-1": 574, "symmetry": "E", "allowed_in": "Raman and infrared", "gruneisen_parameter": 0.58, "slope_cm-1_per_GPa": 4.0, "kinetic_energy_and_motion": "O 60%, Si 21%, Ti 20%"}, {"frequency_cm-1": 580, "symmetry": "A1", "allowed_in": "Raman and infrared", "gruneisen_parameter": 0.34, "slope_cm-1_per_GPa": 2.4, "kinetic_energy_and_motion": "O 70%, Si 28%"}, {"frequency_cm-1": 661, "symmetry": "A1", "allowed_in": "Raman and infrared", "gruneisen_parameter": 0.61, "slope_cm-1_per_GPa": 4.9, "kinetic_energy_and_motion": "Si 59%, O 40%"}, {"frequency_cm-1": 670, "symmetry": "B2", "allowed_in": "Raman", "gruneisen_parameter": 0.59, "slope_cm-1_per_GPa": 4.8, "kinetic_energy_and_motion": "Si 54%, O 46%"}, {"frequency_cm-1": 860, "symmetry": "A2", "allowed_in": "neither Raman nor infrared", "gruneisen_parameter": -0.07, "slope_cm-1_per_GPa": -0.7, "kinetic_energy_and_motion": "O 72%, Ti 26%; stretches Ti–O"}, {"frequency_cm-1": 865, "symmetry": "A1", "allowed_in": "Raman and infrared", "gruneisen_parameter": -0.08, "slope_cm-1_per_GPa": -0.8, "kinetic_energy_and_motion": "O 72%, Ti 27%; stretches Ti–O"}, {"frequency_cm-1": 866, "symmetry": "E", "allowed_in": "Raman and infrared", "gruneisen_parameter": 0.73, "slope_cm-1_per_GPa": 7.7, "kinetic_energy_and_motion": "O 84%, Si 15%; stretches Si–O"}, {"frequency_cm-1": 881, "symmetry": "B1", "allowed_in": "Raman", "gruneisen_parameter": 0.77, "slope_cm-1_per_GPa": 8.2, "kinetic_energy_and_motion": "O 59%, Si 41%; stretches Si–O"}, {"frequency_cm-1": 907, "symmetry": "E", "allowed_in": "Raman and infrared", "gruneisen_parameter": 0.72, "slope_cm-1_per_GPa": 7.9, "kinetic_energy_and_motion": "O 60%, Si 40%; stretches Si–O"}, {"frequency_cm-1": 930, "symmetry": "B2", "allowed_in": "Raman", "gruneisen_parameter": 0.58, "slope_cm-1_per_GPa": 6.5, "kinetic_energy_and_motion": "O 79%, Si 21%; stretches Si–O"}, {"frequency_cm-1": 957, "symmetry": "A1", "allowed_in": "Raman and infrared", "gruneisen_parameter": 0.51, "slope_cm-1_per_GPa": 5.9, "kinetic_energy_and_motion": "O 80%, Si 20%; stretches Si–O"}, {"frequency_cm-1": 975, "symmetry": "E", "allowed_in": "Raman and infrared", "gruneisen_parameter": 0.51, "slope_cm-1_per_GPa": 6.0, "kinetic_energy_and_motion": "O 74%, Si 26%; stretches Si–O"}, {"frequency_cm-1": 1000, "symmetry": "B2", "allowed_in": "Raman", "gruneisen_parameter": 0.5, "slope_cm-1_per_GPa": 6.1, "kinetic_energy_and_motion": "O 54%, Si 46%; stretches Si–O"}, {"frequency_cm-1": 1018, "symmetry": "E", "allowed_in": "Raman and infrared", "gruneisen_parameter": 0.61, "slope_cm-1_per_GPa": 7.5, "kinetic_energy_and_motion": "O 70%, Si 29%; stretches Si–O"}, {"frequency_cm-1": 1035, "symmetry": "A2", "allowed_in": "neither Raman nor infrared", "gruneisen_parameter": 0.61, "slope_cm-1_per_GPa": 7.6, "kinetic_energy_and_motion": "O 67%, Si 32%; stretches Si–O"}, {"frequency_cm-1": 1037, "symmetry": "A1", "allowed_in": "Raman and infrared", "gruneisen_parameter": 0.53, "slope_cm-1_per_GPa": 6.7, "kinetic_energy_and_motion": "O 60%, Si 39%; stretches Si–O"}], "bulk_modulus_GPa": 83, "percent_change_of_axes_for_1_percent_of_volume": {"a": 0.17, "c": 0.65}}, "measured": ["Measured: bulk modulus 77.6 GPa (fresnoite, 298 K, adiabatic).", "Measured: bulk modulus 56.9 GPa (fresnoite, single crystal, 298 K, adiabatic)."], "ground_state": {"method": "r²SCAN", "program": "dft", "energy_above_hull_meV_per_atom": 0, "magnetic_order": "none"}, "notes_on_the_results": {"notes": ["Its harmonic spectrum, by frozen waves, has a mode of 33i cm⁻¹ at q = (1/4, 1/4, 1/2), so the crystal may distort at 0 K, and all of this is for the undistorted structure."]}, "run_times": {"this_property": ["r²SCAN relaxation in a fixed cell, 5 runs (26 atoms, 90 k-points): from 16 s (1 step) to 34 s (5 steps) on 16 vCPUs (AMD EPYC), summing to 2.0 min.", "r²SCAN DFPT Γ-point phonons with their ground state, 3 runs (26 atoms, 24 k-points): 54 to 84 s each on 16 vCPUs (Intel Xeon), summing to 3.5 min.", "Together these used 88 vCPU-minutes."]}}